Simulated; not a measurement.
{"formula": "K4La6OsI14", "space_group": "P4/mnc", "property": "Mössbauer parameters", "of": {"nucleus": "189Os"}, "method": {"name": "r²SCAN+rVV10", "program": "dft", "known_error": "In our tests its isomer shifts missed 5 measured ones by 0.18 mm/s on average, of a range of 5.3."}, "notes": ["The parameters are for atoms at rest. They are calculated with harder PAW data than usual. Velocities are for the γ ray of 36.2 keV. The coupling is eQVzz, for the ground level's tabulated quadrupole moment Q of +860 mb (Stone, IAEA, INDC(NDS)-0833, 2021).", "The hyperfine field rests on the calculated magnetic order, leaves out its orbital and dipolar parts, which can be as large, and isn't given as a value. It has hardly been tested at this nucleus, and may be several times off.", "The isomer shift is against a source of ¹⁸⁹Ir, from the density at the nucleus by a straight line that is fitted to the measured shifts of 5 sites. So few sites, none of them in an alloy, make the known error itself unsure, and three of them are complex ions, which we calculated in salts of our own choice. We haven't compared this nucleus's calculated couplings with measured ones.", "Spin–orbit coupling is left out, which can move the gradients at and beside Os and I. In our tests it moved some heavy elements' by next to nothing, and Bi's in Bi₂Se₃ by over half.", "The gradients are those of the magnetic state, whose order, uneven filling of the orbitals or slight distortion can give a site a gradient or an asymmetry that the structure's symmetry forbids.", "The remaining notes are on the crystal's structure and ground state.", "The ground state's band edges weren't searched for again with spin–orbit coupling, so its gap with that may be too wide. The ground state's two gaps alone don't show whether spin–orbit coupling has inverted the bands.", "Without a U, r²SCAN+rVV10 can turn an insulating oxide or halide with moments into a metal.", "r²SCAN+rVV10 can give a metal moments that are too large, or that the real one lacks, and can choose the wrong order."], "caution": "The crystal's structure or ground state is in some doubt; see the notes after the results.", "values": {"sites": {"Os": {"isomer_shift_mm_per_s": -3.13, "contact_hyperfine_field_T": null}}}, "structure": {"cell": {"a": 9.943, "c": 21.839}, "sites": [["K", "8g", 0.1657, 0.6657, 0.25], ["La", "4e", 0, 0, 0.129], ["La", "8h", 0.0892, 0.2751, 0], ["Os", "2a", 0, 0, 0], ["I", "4e", 0, 0, 0.2812], ["I", "8h", 0.2091, 0.5912, 0], ["I", "16i", 0.106, 0.3129, 0.1485]], "relaxed_in": "r²SCAN+rVV10", "starting_structure": "a calculated one from the Materials Project"}, "ground_state": {"method": "r²SCAN+rVV10", "program": "dft", "energy_above_hull_meV_per_atom": 8, "magnetic_order": "ferromagnetic", "kind_of_order_is_decided_in_this_method": false}, "notes_on_the_results": {"notes": ["At Os the calculation gives a contact hyperfine field of −67.5 T, counted as positive along the crystal's net spin moment.", "By Löwdin's projections, Os's d orbitals hold 7.00 electrons, and dxy + dx²−y² − (dxz + dyz)/2 − dz² is −0.02, with z along the axis of Vzz. These counts move charge from anions to cations, so they compare only between sites with like neighbours, and to about 0.03 electron. A positive imbalance makes Vzz more positive, but uneven p orbitals, which aren't counted, often outweigh it.", "The remaining notes are on the crystal's structure and ground state.", "The magnetic order is undecided, since a rougher run with opposed spins, which are slight within the atomic spheres, ended near or below parallel spins and wasn't followed up."]}, "run_times": {"this_property": ["r²SCAN+rVV10 single point with electric field gradients, 2 runs (50 atoms, spin-polarised, 800 eV cutoff): 13 min (32 k-points) and 19 min (64 k-points) on 32 vCPUs (Intel Xeon).", "r²SCAN+rVV10 single point (50 atoms, 75 k-points, spin-polarised): 24 min on 16 vCPUs (Intel Xeon).", "Together these used 23 vCPU-hours."]}}